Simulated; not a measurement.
{"formula": "MnFe5", "space_group": "Amm2", "property": "plasma frequency and Fermi velocity", "method": {"name": "r²SCAN", "program": "The DFT code and BoltzTraP2 26.3.1", "known_error": "In our tests on 28 metals, its plasma frequencies missed the measured ones by 13% in the median and were mostly too high, most of all in the magnets Fe and FeSn, at 1.7 and 2.6 times the measured."}, "notes": ["BoltzTraP2 interpolated the bands from 491 irreducible k-points. The sums over the Fermi surface are at 300 K, without spin–orbit coupling. The plasma frequency is Drude's, unscreened. All electrons are taken to have one mean free path λ, which isn't calculated. Correlations that make electrons heavier are left out.", "These are the figures of the magnetic order that is given, and can change much with that order.", "The remaining notes are on the crystal's structure and ground state.", "r²SCAN puts the magnetic metals Cr, Fe and Co too low in energy beside many of their compounds, so one that has been made can seem unstable, most of all where that element is among its competing phases.", "r²SCAN can give a metal moments that are too large, or that the real one lacks, and can choose the wrong order."], "values": {"plasma_frequency_eV": 6.22, "rms_fermi_velocity_1e5_m_per_s": 5.08, "resistivity_times_mean_free_path_1e-16_ohm_m2": 8.61, "lowest_plasma_frequency_eV": 5.91, "highest_plasma_frequency_eV": 6.59, "resistivity_times_mean_free_path_along_best_axis_1e-16_ohm_m2": 7.89, "resistivity_times_mean_free_path_along_worst_axis_1e-16_ohm_m2": 9.98, "spin_polarisation_of_current_percent": 65}, "structure": {"cell": {"a": 4.294, "b": 2.462, "c": 14.309}, "sites": [["Mn", "2a", 0, 0, 0], ["Fe", "2a", 0, 0, 0.3348], ["Fe", "2a", 0, 0, 0.6704], ["Fe", "2b", 0.5, 0, 0.0959], ["Fe", "2b", 0.5, 0, 0.4254], ["Fe", "2b", 0.5, 0, 0.7607]], "relaxed_in": "r²SCAN", "starting_structure": "a calculated one from the Alexandria database"}, "ground_state": {"method": "r²SCAN", "program": "dft", "energy_above_hull_meV_per_atom": 150, "magnetic_order": "ferromagnetic"}, "notes_on_the_results": {"notes": ["The plasma frequency is 6.59 eV along b, 6.15 along a and 5.91 along c, with a root mean square of 6.22.", "The resistivity times λ is 7.89 × 10⁻¹⁶ Ω m² along b, 8.24 along a and 9.98 along c, with a harmonic mean of 8.61.", "The mean plasma frequency is 5.66 eV for the majority spin and 2.59 eV for the minority spin, which add in squares. In these sums the two spins have 0.14 and 0.58 states per eV and atom, with root-mean-square velocities of 10.5 and 2.35 × 10⁵ m/s. With one relaxation time, the current's spin polarisation is 65%, in favour of the majority spin."]}, "run_times": {"this_property": ["r²SCAN single point with band energies, 3 runs (6 atoms, 1,120 k-points, spin-polarised): from 23 s (bands at 186 k-points) to 49 s (bands at 320 k-points) on 16 vCPUs (AMD EPYC), summing to 1.7 min.", "BoltzTraP2, band interpolation and Boltzmann transport, 2 runs (6 atoms, 13 bands): 30 s (186 irreducible k-points) and 30 s (491 irreducible k-points) on 4 vCPUs (Intel Xeon).", "Together these used 32 vCPU-minutes."]}}